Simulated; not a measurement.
{"formula": "GaAl7O12", "space_group": "R-3", "property": "elastic stiffness", "method": {"name": "r²SCAN, from the stresses under strains of about 1% with the atoms relaxed, at 0 K", "program": "dft", "known_error": "In our tests of r²SCAN on semiconductors and insulators without moments, the bulk modulus was typically 6% from the measured one (167 crystals), and the shear modulus 4%, mostly too high (57)."}, "notes": ["The constants are the independent ones, in Voigt's notation, with x along a and y in the plane of a and b.", "The first three moduli are a polycrystal's, as Hill's means of Reuss's and Voigt's bounds, and they give the sound speeds and the Debye temperature. The hydrostatic bulk modulus is a single crystal's, in the limit of zero pressure. The minimum conductivity is Cahill's estimate of what vibrations alone would carry in the same solid fully disordered, at high temperature, and isn't the crystal's.", "An elastically stable crystal can still have unstable vibrations.", "The remaining notes are on the crystal's structure and ground state.", "The gap in r²SCAN is typically 20 to 30% too narrow, by our tests."], "values": {"bulk_modulus_GPa": 254, "shear_modulus_GPa": 155, "young_modulus_GPa": 386, "poisson_ratio": 0.25, "elastically_stable": true, "elastic_constants_GPa": {"C11": 487, "C12": 167, "C13": 123, "C33": 485, "C44": 139, "C14": -21.7, "C15": 0.1}, "density_g_per_cm3": 4.33, "hydrostatic_bulk_modulus_GPa": 253, "bulk_modulus_bounds_GPa": [253, 254], "shear_modulus_bounds_GPa": [152, 157], "universal_anisotropy_index": 0.16, "bulk_over_shear_modulus": 1.64, "young_moduli_along_x_y_z_GPa": [409, 409, 438], "linear_compressibilities_along_x_y_z_per_TPa": [1.26, 1.26, 1.42], "longitudinal_sound_speed_km_per_s": 10.3, "transverse_sound_speed_km_per_s": 5.98, "mean_sound_speed_km_per_s": 6.64, "debye_temperature_K": 963, "minimum_lattice_thermal_conductivity_W_per_m_K": 2.9}, "structure": {"cell": {"a": 9.575, "c": 13.056}, "sites": [["Ga", "6c", 0, 0, 0.1435], ["Al", "6c", 0, 0, 0.3511], ["Al", "18f", 0.0017, 0.5011, 0.1475], ["Al", "18f", 0.0024, 0.5004, 0.3514], ["O", "18f", 0.0005, 0.347, 0.7513], ["O", "18f", 0.0025, 0.1565, 0.2523], ["O", "18f", 0.0138, 0.179, 0.5833], ["O", "18f", 0.0139, 0.8276, 0.0815]], "relaxed_in": "r²SCAN", "starting_structure": "an ordered model of a disordered alloy, made by putting other elements into a structure from the Materials Project or the Crystallography Open Database and relaxing it with the learned potential PET-OMat"}, "ground_state": {"method": "r²SCAN", "program": "dft", "energy_above_hull_meV_per_atom": 8, "magnetic_order": "none"}, "run_times": {"this_property": ["r²SCAN relaxation in a fixed cell for the elastic constants, 4 runs (40 atoms, 54 k-points, 4 steps): 18 to 25 s each on 16 vCPUs (AMD EPYC), summing to 80 s."]}}